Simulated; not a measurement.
{"formula": "C8H8N2Se", "space_group": "P2_1/c", "property": "orbital make-up of the electronic states", "method": {"name": "r²SCAN+rVV10, with Löwdin's projections of the states", "program": "our DFT code", "known_error": "In our tests on 61 crystals, our DFT code and VASP agreed within 0.05 eV on a centre and 1 point on a share nine times in ten, but another choice of orbitals often changes a share by 10 to 60% of itself, and typically moves a centre by 0.1 eV, or by 0.3 for an early metal's d and 0.7 for a metal's p."}, "notes": ["Our DFT code projects the states on free atoms' orbitals, made orthogonal by Löwdin's method, and our own script averages over energy, so counts and shares are approximate.", "A shell's centre is the mean energy of the middle 80% of its filled states, over all its element's atoms, and its marks are the means around their 10% and 90% points. Its count includes its share of the bonds, so a formally empty shell has one too.", "Energies are from the valence-band top, and states are counted down to −12 eV. A shell may have gaps between its marks, so its centre is a mean and needn't be a level. Weight in a distant band can pull a mark far out, and the centre too.", "The shares of the highest filled and the lowest empty state are means over any states that are degenerate with them. Those within 0.3 eV can differ, since a flatter band nearby can outweigh that state.", "The rest of the states lies in shells that aren't named, such as most elements' outer s, or in no orbital, as between the atoms.", "These states are calculated without spin–orbit coupling, which would split Se 4p.", "The remaining notes are on the crystal's structure and ground state.", "In a crystal of molecules, the gap in r²SCAN+rVV10 was typically 35 to 45% narrower than by G₀W₀ in our tests."], "caution": "Some of these results are doubtful; see the notes after them.", "structure": {"cell": {"a": 9.849, "b": 5.831, "c": 15.737, "beta": 122.02}, "sites": [["C", "4e", 0.0052, 0.0965, 0.4068], ["C", "4e", 0.0553, 0.1798, 0.2032], ["C", "4e", 0.0938, 0.7263, 0.3819], ["C", "4e", 0.1234, 0.5693, 0.9356], ["C", "4e", 0.1443, 0.5479, 0.1766], ["C", "4e", 0.1731, 0.1551, 0.7315], ["C", "4e", 0.403, 0.5425, 0.3012], ["C", "4e", 0.4152, 0.1704, 0.3817], ["H", "4e", 0.0275, 0.2533, 0.4493], ["H", "4e", 0.0778, 0.0214, 0.2446], ["H", "4e", 0.1888, 0.6002, 0.4083], ["H", "4e", 0.2403, 0.5401, 1.0023], ["H", "4e", 0.313, 0.692, 0.6952], ["H", "4e", 0.3268, 0.0635, 0.3843], ["H", "4e", 0.4848, 0.0659, 0.3605], ["H", "4e", 0.4945, 0.2536, 0.9553], ["N", "4e", 0.2879, 0.6652, 0.2226], ["N", "4e", 0.332, 0.1487, 0.8094], ["Se", "4e", 0.3839, 0.1167, 0.1193]], "relaxed_in": "r²SCAN+rVV10", "starting_structure": "a measured one from the Crystallography Open Database"}, "values": {"filled_shells": {"C 2p": {"electrons_per_atom": 2.7, "centre_eV": -5.47, "lower_mark_eV": -9.8, "upper_mark_eV": -1.6}, "H 1s": {"electrons_per_atom": 0.7, "centre_eV": -6.36, "lower_mark_eV": -10.3, "upper_mark_eV": -3.8}, "N 2p": {"electrons_per_atom": 3.3, "centre_eV": -6.66, "lower_mark_eV": -10.9, "upper_mark_eV": -1.8}, "Se 4p": {"electrons_per_atom": 4.4, "centre_eV": -1.13, "lower_mark_eV": -4.6, "upper_mark_eV": -0.1}}, "shares_within_0.3_eV_of_the_valence_band_top_percent": {"Se 4p": 71, "C 2p": 18, "N 2p": 8, "H 1s": 1, "the rest": 2}, "shares_within_0.3_eV_of_the_conduction_band_bottom_percent": {"C 2p": 78, "Se 4p": 7, "N 2p": 7, "H 1s": 1, "the rest": 6}, "shares_of_the_highest_filled_state_percent": {"Se 4p": 65, "C 2p": 22, "N 2p": 10, "H 1s": 1, "the rest": 1}, "shares_of_the_lowest_empty_state_percent": {"C 2p": 80, "N 2p": 6, "Se 4p": 6, "H 1s": 1, "the rest": 7}}, "ground_state": {"method": "r²SCAN+rVV10", "program": "our DFT code", "energy_above_hull_meV_per_atom": 157, "magnetic_order": "none"}, "notes_on_the_results": {"notes": ["What a shell has below the lowest energy that is counted, as in the 2s bands of N, O and F, is left out, so its count can be short. That limit may run through a band here, so the marks and centres of H 1s and N 2p may depend on it."]}, "run_times": {"this_property": ["Our DFT code, r²SCAN+rVV10 single point with density of states (76 atoms, 45 k-points, 300-point k-mesh for the density of states): 3.3 min on 16 vCPUs (Intel Xeon)."]}}